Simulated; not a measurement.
{"formula": "SrPH", "space_group": "P2_1/m", "property": "refractive index and optical absorption", "method": {"name": "r²SCAN by independent particles, moved to HSE06's gap, without excitons, local fields, phonons or spin–orbit coupling", "program": "dft", "known_error": "In our tests on 54 crystals with direct gaps over 1.2 eV, it missed the refractive index measured below the gap by 3% on average, while Abbe numbers were about a quarter too high, and absorption near the edge was often only half the measured."}, "notes": ["The onsets share the error of HSE06's gap. In our tests on 150 semiconductors to which it gave 1 to 4 eV, HSE06 missed the measured gap by 0.3 eV on average, and was up to about 1 eV too narrow in ionic ones."], "caution": "Some of these results are doubtful; see the notes after them.", "structure": {"cell": {"a": 4.287, "b": 4.669, "c": 6.334, "beta": 97.01}, "sites": [["Sr", "2e", 0.2491, 0.25, 0.2489], ["P", "2e", 0.2579, 0.25, 0.7551], ["H", "2e", 0.9689, 0.25, 0.6131]], "relaxed_in": "r²SCAN", "starting_structure": "a calculated one from the Alexandria database"}, "values": {"refractive_index_at_long_wavelengths": 2.39, "electronic_permittivity": 5.71, "refractive_index_at_589_nm": 2.69, "refractive_index_at_589_nm_by_polarisation": {"at 39° from a": 2.58, "along b": 2.73, "at 32° from c": 2.75}, "birefringence_at_long_wavelengths": 0.078, "birefringence_at_589_nm": 0.173, "abbe_number": null, "onset_of_direct_absorption_at_1_per_μm_eV": 2.39, "onset_above_band_gap_eV": 0.92, "onset_of_direct_absorption_at_10_per_μm_eV": 2.62, "direct_absorption_at_589_nm_per_μm": 0.2, "efficiency_of_an_ideal_solar_cell_0.5_μm_thick_by_direct_absorption_percent": 10.3}, "ground_state": {"method": "r²SCAN", "program": "dft", "energy_above_hull_meV_per_atom": 0, "magnetic_order": "none"}, "notes_on_the_results": {"notes": ["Every transition is moved up by 0.42 eV, which makes the least direct gap 1.60 eV, as in HSE06. The band gap in HSE06 is 1.47 eV, and without phonons nothing is absorbed between the two.", "The transition across r²SCAN's least direct gap, at Γ, is forbidden or nearly so: its Kane energy 2|p|²/m is under 0.01 eV. The first transition at that point whose mean Kane energy is 1 eV or more lies 0.91 eV higher.", "Direct absorption that is under 1 per μm, but can still matter in a thick piece, begins at the least direct gap of 1.60 eV.", "Some polarisation reaches 1 per μm at 2.38 eV, and at 2.50 eV all of them do, a spread of 0.12 eV. The first polarisation lies at 33° from c and the last at 36° from a, 86° apart.", "Up to 9 eV, the mean ε₂, smoothed by 0.1 eV, has peaks of 5.6 at 3.6 eV and 7.8 at 6.7 eV.", "Light of 589 nm lies above the direct gap, so the index there is the real part of a complex one, which we haven't tested and which can change fast with the wavelength. The mean index rises by 0.4661 from 656 to 486 nm, for an Abbe number of 3.6, which doesn't count, since the crystal absorbs at or near those wavelengths.", "Sunlight (AM1.5G) offers 30.0 mA/cm² above the band gap of 1.47 eV, of which a film 500 nm thick on a mirror, with no reflection at its front, absorbs 9.8 by direct transitions. With only the radiative loss of a perfect absorber with that gap, a film's efficiency would be 10.3%.", "The remaining notes are on the crystal's structure and ground state.", "At its size, the gap in r²SCAN is typically 20 to 40% too narrow, by our tests, and can be under half the real one."]}, "run_times": {"this_property": ["HSE06 single point with band energies (6 atoms, 126 k-points, bands at 2 k-points): 12 s on 16 vCPUs (Intel Xeon).", "r²SCAN single point with independent-particle optics (6 atoms, 126 k-points, 51 bands, k·p interpolation between the k-points): 20 s on 4 vCPUs (Intel Xeon).", "r²SCAN single point with independent-particle optics (6 atoms, 126 k-points, 1 k-point for the optics, 20 empty bands): 7 s on 4 vCPUs (Intel Xeon).", "Together these used 5.0 vCPU-minutes."]}}